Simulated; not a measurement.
{"formula": "Rb3Pb2NpSe6", "space_group": "C2/m", "property": "Mössbauer parameters", "of": {"nucleus": "237Np"}, "method": {"name": "r²SCAN+rVV10", "program": "dft", "known_error": "In our tests its isomer shifts missed 6 measured ones by 6 mm/s on average, of a range of 92."}, "notes": ["The parameters are for atoms at rest. They are calculated with harder PAW data than usual. Velocities are for the γ ray of 59.54 keV. The coupling is eQVzz, for the ground level's tabulated quadrupole moment Q of +3886 mb (Stone, IAEA, INDC(NDS)-0833, 2021).", "The isomer shift is against NpAl₂, from the density at the nucleus by a straight line that is fitted to the measured shifts of 6 sites. So few sites, of which only one is in a metal, make the known error itself unsure. The one of Np(VI) was missed by 16 mm/s when it was left out of the fit. We haven't compared this nucleus's calculated couplings with measured ones.", "Spin–orbit coupling is left out, which can move the gradients at and beside Pb and Np. In our tests it moved some heavy elements' by next to nothing, and Bi's in Bi₂Se₃ by over half.", "The gradients are those of the magnetic state, whose order, uneven filling of the orbitals or slight distortion can give a site a gradient or an asymmetry that the structure's symmetry forbids.", "The remaining notes are on the crystal's structure and ground state.", "A partly filled 5f shell has several states in r²SCAN, and a calculation can end in one that is up to 0.1 eV per atom above the lowest, with another gap and another ranking of the magnetic orders.", "The ground state's moments on neptunium are the spins alone, without the orbital moments that spin–orbit coupling brings. The real moments on neptunium, and their order, may be quite different, or they may vanish.", "r²SCAN+rVV10 can give a metal moments that are too large, or that the real one lacks, and can choose the wrong order."], "caution": "The crystal's structure or ground state is in some doubt; see the notes after the results.", "values": {"sites": {"Np": {"isomer_shift_mm_per_s": -6, "quadrupole_coupling_mm_per_s": null}}}, "structure": {"cell": {"a": 7.52, "b": 13.012, "c": 8.216, "beta": 107.68}, "sites": [["Rb", "2a", 0, 0, 0], ["Rb", "4g", 0, 0.3246, 0], ["Pb", "4h", 0, 0.1654, 0.5], ["Np", "2d", 0, 0.5, 0.5], ["Se", "4i", 0.2579, 0, 0.7041], ["Se", "8j", 0.2223, 0.3442, 0.7006]], "relaxed_in": "r²SCAN+rVV10", "starting_structure": "a calculated one from the Alexandria database"}, "ground_state": {"method": "r²SCAN+rVV10", "program": "dft", "energy_above_hull_meV_per_atom": 0, "magnetic_order": "ferromagnetic", "kind_of_order_is_decided_in_this_method": false}, "notes_on_the_results": {"notes": ["At Np the calculation gives a quadrupole coupling eQVzz of +4.53 mm/s, from Vzz = +2.32 at 52° to its shortest bond (to Se) and η = 0.64 (a coarser mesh of k-points changes it by 1.02 mm/s), with Vzz in 10²¹ V/m².", "No quadrupole coupling is given as a value, since the f shell may be partly filled, and this calculation can't be relied on for which of its orbitals are filled.", "No hyperfine field is given, since at Np it usually comes mostly from the 5f electrons' orbital moment, which needs spin–orbit coupling.", "The remaining notes are on the crystal's structure and ground state.", "The magnetic order is undecided, since the lowest states are too close to rank with confidence.", "The ground state's Fermi level lies about 0.5 eV below a gap of about 0.6 eV, with 1 hole between them for every 12 atoms. r²SCAN puts the filled 5f levels of neptunium too high and the empty ones too low, which can close a gap, and then makes its magnetic order unreliable."]}, "run_times": {"this_property": ["r²SCAN+rVV10 single point with electric field gradients, with its SCF unconverged, 2 runs (24 atoms, spin-polarised, 800 eV cutoff): 85 min (120 k-points) and 1.7 h (280 k-points) on 32 vCPUs (Intel Xeon).", "r²SCAN+rVV10 single point with electric field gradients, 2 runs (24 atoms, spin-polarised, 800 eV cutoff): 32 min (280 k-points) and 33 min (120 k-points) on 32 vCPUs.", "Together these used 136 vCPU-hours."]}}